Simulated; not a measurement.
{"formula": "Sc2TiGa9", "space_group": "P4/mmm", "property": "electric field gradients and quadrupole couplings", "method": {"name": "r²SCAN", "program": "dft", "known_error": "In our tests on 74 crystals, 83 quadrupole couplings of various elements lay typically 10% from the measured ones, and within 25% four times in five, though small ones can be far off."}, "notes": ["The gradients are for atoms at rest. Vzz is the tensor's principal value of largest size. A coupling is the size of eQVzz/h, for the isotope's tabulated quadrupole moment Q (Stone, IAEA, INDC(NDS)-0833, 2021). A site's number counts its element's sites in the structure's order."], "caution": "Some of these results are doubtful; see the notes after them.", "structure": {"cell": {"a": 4.037, "c": 12.076}, "sites": [["Sc", "2g", 0, 0, 0.3288], ["Ti", "1a", 0, 0, 0], ["Ga", "1c", 0.5, 0.5, 0], ["Ga", "2e", 0, 0.5, 0.5], ["Ga", "2h", 0.5, 0.5, 0.3315], ["Ga", "4i", 0, 0.5, 0.1606]], "relaxed_in": "r²SCAN", "starting_structure": "a calculated one from the Alexandria database"}, "values": {"sites": {"Sc": {"Vzz_1e21_V_per_m2": 0.5, "asymmetry": 0.0, "isotope": "45Sc", "quadrupole_coupling_size_MHz": 2.65, "highest_NQR_line_MHz": 0.567}, "Ti": {"Vzz_1e21_V_per_m2": -0.97, "asymmetry": 0.0, "isotope": "49Ti", "quadrupole_coupling_size_MHz": 5.77, "highest_NQR_line_MHz": 1.24}, "Ga1": {"Vzz_1e21_V_per_m2": 6.13, "asymmetry": 0.0, "Vzz_axis": "along c", "isotope": "69Ga", "quadrupole_coupling_size_MHz": 25.3, "highest_NQR_line_MHz": 12.7}, "Ga2": {"Vzz_1e21_V_per_m2": 6.28, "asymmetry": 0.03, "Vzz_axis": "at right angles to c", "isotope": "69Ga", "quadrupole_coupling_size_MHz": 26.0, "highest_NQR_line_MHz": 13.0}, "Ga3": {"Vzz_1e21_V_per_m2": 6.85, "asymmetry": 0.0, "Vzz_axis": "along c", "isotope": "69Ga", "quadrupole_coupling_size_MHz": 28.3, "highest_NQR_line_MHz": 14.2}, "Ga4": {"Vzz_1e21_V_per_m2": 6.74, "asymmetry": 0.01, "Vzz_axis": "at right angles to c", "isotope": "69Ga", "quadrupole_coupling_size_MHz": 27.9, "highest_NQR_line_MHz": 13.9}}}, "ground_state": {"method": "r²SCAN", "program": "dft", "energy_above_hull_meV_per_atom": 20, "magnetic_order": "none"}, "notes_on_the_results": {"notes": ["By Löwdin's projections, Ga2's p orbital along the axis of Vzz holds 0.60 electrons, and the two across it 0.76 each on average; Ga3's p orbital along the axis of Vzz holds 0.59 electrons, and the two across it 0.77 each on average; Ga4's p orbital along the axis of Vzz holds 0.60 electrons, and the two across it 0.77 each on average. These counts move charge from anions to cations, so they compare only between sites with like neighbours, and to about 0.03 electron. In our tests an imbalance of under 0.2 electron followed the gradient poorly.", "At Sc and Ti, a coarser mesh of k-points may change the gradient by up to a quarter, or by 0.04 × 10²¹ V/m² where it is small."]}, "run_times": {"this_property": ["r²SCAN single point with electric field gradients (12 atoms, 968 k-points): 11 s on 16 vCPUs (AMD EPYC).", "r²SCAN single point with electric field gradients (12 atoms, 432 k-points): 20 s on 4 vCPUs (AMD EPYC).", "r²SCAN single point (12 atoms, 432 k-points): 27 s on 4 vCPUs (AMD EPYC).", "Together these used 6.1 vCPU-minutes."]}}